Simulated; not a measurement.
{"formula": "LiBaBi", "space_group": "P6_3/mmc", "property": "phonon spectrum", "method": {"name": "harmonic phonons by finite displacements in r²SCAN+rVV10", "program": "The DFT code for the forces and phonopy 4.13 for the interpolation, with our own scripts for the force constants and sums", "known_error": "In our tests of r²SCAN on insulators without moments, the highest optical frequency at Γ, without any longitudinal shift, was typically 1.3% from the measured one (91 crystals) and the entropy at 298 K 1.2% (62), with nine in ten within about 6 and 4%, but one soft polar mode was 30% too low."}, "notes": ["The force constants are from frozen waves at 4 distinct wavevectors, on a superlattice that is at least 9 Å across.", "The LO–TO splitting is from Born charges and ε∞ found by perturbation theory with r²SCAN.", "The optical frequencies at Γ are without the shift of the longitudinal modes.", "On a superlattice under 10 Å across the displacements may be off by 5% or more, since it has few of the long waves on which they rest.", "The sums over the modes are given whether or not the crystal survives to each temperature, and leave out anharmonicity and thermal expansion.", "An instability between the calculated wavevectors could be missed, as could a weak one to a uniform strain.", "The Debye temperature is that of a Debye spectrum with the same mean frequency, and can lie far from the usual one, which rests on the sound waves.", "The dispersion's lines are in the reciprocal axes of the conventional cell, and run from Γ up to the wave that doubles the primitive cell. A point with * is interpolated, which is least sure for the lowest branches, and can make a real mode imaginary. At ζ = 0 the longitudinal modes have their shift for that direction. On a superlattice under 10 Å across, a low mode with * can be off by half or more, as one was in our test of HfVGe.", "The vibrations are calculated without spin–orbit coupling, which can shift them with such heavy atoms.", "The remaining notes are on the crystal's structure and ground state.", "The ground state's two gaps alone don't show whether spin–orbit coupling has inverted the bands.", "Without spin–orbit coupling, the gap in r²SCAN+rVV10 of a compound of Pb, Bi or Po can be far wider than the real one, as it is in PbTe and Bi₂Te₃.", "With spin–orbit coupling a gap in r²SCAN+rVV10 is usually too narrow, unless the bands are inverted, so it needn't be nearer the real one than the gap without."], "values": {"has_imaginary_modes": false, "highest_frequency_cm-1": 334, "optical_frequencies_at_gamma_cm-1": [57, 57, 63, 63, 65, 65, 80, 80, 110, 197, 205, 319, 319, 320, 320], "highest_longitudinal_frequency_at_gamma_cm-1": 333, "frequencies_at_zone_boundary_cm-1": {"M": [27, 52, 57, 63, 64, 68, 70, 70, 77, 85, 88, 93, 206, 214, 315, 317, 329, 334], "A": [35, 35, 35, 35, 45, 45, 76, 76, 76, 76, 107, 107, 205, 205, 320, 320, 320, 320], "L": [48, 48, 60, 60, 69, 69, 70, 70, 78, 78, 85, 85, 217, 217, 316, 316, 333, 333]}, "dispersion_cm-1": {"(ζ, 0, 0)": {"ζ = 0": [0, 0, 0, 57, 57, 63, 63, 65, 65, 80, 103, 110, 197, 205, 319, 319, 320, 333], "ζ = 1/8*": [20, 21, 32, 55, 58, 60, 64, 65, 69, 79, 101, 107, 200, 205, 319, 320, 321, 332], "ζ = 1/4*": [36, 39, 45, 59, 60, 65, 65, 67, 72, 77, 97, 100, 204, 207, 318, 318, 326, 332], "ζ = 3/8*": [32, 48, 52, 62, 64, 68, 69, 73, 76, 78, 90, 96, 206, 212, 316, 317, 329, 333], "ζ = 1/2": [27, 52, 57, 63, 64, 68, 70, 70, 77, 85, 88, 93, 206, 214, 315, 317, 329, 334]}, "(ζ, ζ, 0)": {"ζ = 0": [0, 0, 0, 57, 57, 63, 63, 65, 65, 80, 103, 110, 197, 205, 319, 319, 320, 333], "ζ = 1/6*": [40, 42, 44, 61, 62, 66, 66, 71, 72, 77, 95, 96, 206, 207, 318, 319, 327, 331], "ζ = 1/4*": [35, 44, 61, 64, 68, 68, 73, 73, 78, 79, 87, 88, 209, 212, 320, 320, 328, 329], "ζ = 1/3*": [39, 39, 65, 68, 72, 72, 74, 74, 74, 80, 85, 85, 211, 211, 323, 324, 324, 326], "ζ = 1/2": [27, 52, 57, 63, 64, 68, 70, 70, 77, 85, 88, 93, 206, 214, 315, 317, 329, 334]}, "(0, 0, ζ)": {"ζ = 0": [0, 0, 0, 57, 57, 63, 65, 65, 80, 80, 104, 110, 197, 210, 319, 319, 320, 320], "ζ = 1/8*": [9, 9, 12, 54, 54, 62, 67, 67, 80, 80, 104, 110, 198, 210, 319, 319, 320, 320], "ζ = 1/4*": [19, 19, 24, 49, 49, 58, 70, 70, 79, 79, 105, 109, 200, 209, 319, 319, 320, 320], "ζ = 3/8*": [27, 27, 35, 43, 43, 52, 73, 73, 78, 78, 106, 108, 202, 207, 319, 319, 320, 320], "ζ = 1/2": [35, 35, 35, 35, 45, 45, 76, 76, 76, 76, 107, 107, 205, 205, 320, 320, 320, 320]}}, "density_of_states": {"bin_width_cm-1": 20, "percent_of_modes": [0, 5, 14, 33, 12, 1, 0, 0, 0, 0, 11, 0, 0, 0, 0, 10, 12]}, "mean_frequency_cm-1": 140, "mean_frequency_by_element_cm-1": {"Li": 281, "Ba": 74, "Bi": 64}, "debye_temperature_of_the_mean_frequency_K": 268, "widest_gap_cm-1": 97, "branch_groups": [{"branches": 12, "range_cm-1": [0, 110], "kinetic_energy_percent": {"Bi": 50, "Ba": 49}}, {"branches": 2, "range_cm-1": [197, 218], "kinetic_energy_percent": {"Li": 96}}, {"branches": 4, "range_cm-1": [315, 334], "kinetic_energy_percent": {"Li": 98}}], "zero_point_energy_meV_per_atom": 26.0, "vibrational_free_energy_meV_per_atom": {"50 K": 24, "100 K": 17, "200 K": -11, "298 K": -50, "600 K": -213, "1000 K": -489}, "vibrational_entropy_J_per_K_mol_atoms": {"50 K": 9.0, "100 K": 19.5, "200 K": 33.5, "298 K": 42.7, "600 K": 59.6, "1000 K": 72.2}, "isochoric_heat_capacity_J_per_K_mol_atoms": {"50 K": 12.5, "100 K": 17.9, "200 K": 22.2, "298 K": 23.6, "600 K": 24.6, "1000 K": 24.8}, "isochoric_specific_heat_at_298_K_J_per_g_K": 0.2, "mean_on_site_force_constant_N_per_m": {"Li": 34, "Ba": 51, "Bi": 59}, "rms_displacement_along_one_axis_at_298_K_Å": {"Li": 0.161, "Ba": 0.117, "Bi": 0.111}, "rms_displacement_along_one_axis_at_0_K_Å": {"Li": 0.099, "Ba": 0.043, "Bi": 0.038}, "rms_displacement_by_axis_at_298_K_Å": {"Li": {"c": 0.209, "perpendicular to c": 0.13}, "Ba": {"c": 0.111, "perpendicular to c": 0.119}, "Bi": {"c": 0.132, "perpendicular to c": 0.099}}}, "structure": {"cell": {"a": 4.991, "c": 9.181}, "sites": [["Li", "2c", "1/3", "2/3", 0.25], ["Ba", "2a", 0, 0, 0], ["Bi", "2d", "1/3", "2/3", 0.75]], "relaxed_in": "r²SCAN+rVV10", "starting_structure": "a calculated one from the Open Quantum Materials Database"}, "ground_state": {"method": "r²SCAN+rVV10", "program": "dft", "energy_above_hull_meV_per_atom": 0, "magnetic_order": "none"}, "notes_on_the_results": {"notes": ["The zone's boundary is listed only where a wave doubles the cell. The softest mode there has 59% of its kinetic energy on Bi and 35% on Ba. Li moves furthest."]}, "run_times": {"this_property": ["r²SCAN+rVV10 single point (6 atoms, 600 k-points): 23 s on 4 vCPUs (Intel Xeon).", "r²SCAN+rVV10 single point, 15 runs: from 23 s (6 atoms, 600 k-points) to 65 s (12 atoms, 300 k-points) on 16 vCPUs (Intel Xeon), summing to 11 min.", "r²SCAN DFPT permittivity and Born charges with their ground state (6 atoms, 196 k-points, 726-point k-mesh for the density and further k-points of its own for the field's response): 36 s on 16 vCPUs (Intel Xeon).", "phonopy, phonon spectrum and thermal properties from given force constants (6 atoms): 2 s on 4 vCPUs (Intel Xeon).", "phonopy, phonon density of states from given force constants (6 atoms): 1 s on 4 vCPUs (Intel Xeon).", "phonopy, phonon dispersion from given force constants (6 atoms): 1 s on 4 vCPUs (Intel Xeon).", "Together these used 3.2 vCPU-hours."]}}